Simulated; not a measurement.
{"formula": "La4AsP2N", "space_group": "Cmcm", "property": "Bader charges", "method": {"name": "r²SCAN+rVV10, with Bader's analysis of the density", "program": "our DFT code", "known_error": "In our tests on over 100 crystals, our DFT code's and VASP's mean charges of an element differed by 0.01 e in the median, and by about 0.3 e at most, in perchlorates, where our DFT code's match a calculation with all the electrons."}, "notes": ["Sites are numbered by element in the order of the structure's list, and are given only where an element's atoms differ by 0.05 e or more.", "A Bader charge is not an oxidation state: in a salt it's usually smaller, and in an alloy it also counts how the atoms share the space.", "Our own script averages the atoms' charges, and gives any maximum of the density on a bond between two like atoms of a non-metal or metalloid to those atoms."], "caution": "The crystal's structure or ground state is in some doubt; see the notes after the results.", "structure": {"cell": {"a": 4.225, "b": 14.045, "c": 14.672}, "sites": [["La", "4a", 0, 0, 0], ["La", "4c", 0, 0.4348, 0.25], ["La", "8f", 0, 0.2631, 0.6303], ["As", "4c", 0, 0.1109, 0.25], ["P", "8f", 0, 0.3676, 0.0524], ["N", "4c", 0, 0.843, 0.25]], "relaxed_in": "r²SCAN+rVV10", "starting_structure": "a calculated one from the Alexandria database"}, "values": {"mean_charges_e": {"La": 1.73, "As": -1.78, "P": -1.74, "N": -1.67}, "charges_of_unlike_sites_e": {"La1": 1.7, "La2": 1.79, "La3": 1.71}, "mean_basin_volumes_Å3": {"La": 23.1, "As": 42.2, "P": 33.1, "N": 16.6}}, "ground_state": {"method": "r²SCAN+rVV10", "program": "our DFT code", "energy_above_hull_meV_per_atom": 115, "magnetic_order": "none"}, "notes_on_the_results": {"notes": ["The remaining notes are on the crystal's structure and ground state.", "In r²SCAN+rVV10, a gap as narrow as this crystal's is often half the real one, or less."]}, "run_times": {"this_property": ["Our DFT code, r²SCAN+rVV10 single point with Bader charges (16 atoms, 96 k-points): 15 s on 16 vCPUs (AMD EPYC)."]}}